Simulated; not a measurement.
{"series": "CN* → C* + N* on CoAl(110)", "what_changes": "the layer that covers the face", "about": "These values are gathered from the members' own records, and the series may have further members that aren't given here. A pair of members is compared in the methods that have both. The methods disagree on it if two put it in opposite orders, each by more than any stated margin, and it's otherwise too close to tell if one is within that margin. Signs are counted likewise. A percentage is null where the mean size is within the margin. Agreement between methods doesn't show that they're right.", "quantities": [{"quantity": "the top above the reactants, in eV", "methods_and_checks": ["Plane-wave PAW DFT. rev-vdW-DF2 made the structures and vibrations, from starts that learned potentials proposed, and r²SCAN+rVV10, optB88-vdW and RPBE are single points on those structures. optB88-vdW is close kin to rev-vdW-DF2, so their agreement shows little. RPBE has no dispersion, so it binds large fragments too weakly, to the slab and to each other. A star marks what is adsorbed. Energies are electronic, with no zero-point energy unless they say so. PET-MAD ran with D3 dispersion. A covered cell keeps its whole layer, and no barrier to getting through that is counted. Against 15 barriers of small molecules on Ru, Rh, Ir and NiAl, derived from measurements (three are those of functionals that match molecular beams, one of them RPBE), the mean absolute error was 0.41 eV (46% of the mean size) in rev-vdW-DF2, 0.50 (55%) in r²SCAN+rVV10, 0.35 (39%) in optB88-vdW and 0.16 (18%) in RPBE. On average rev-vdW-DF2 put the 7 from the gas 0.56 eV (77%) too low, the 5 splittings on the surface 0.29 eV (31%) too low and the 3 recombinations 0.28 eV (22%) too high. In rev-vdW-DF2, 29 differences between them of over 0.2 eV (0.87 on average) were 58% off, and 86% had the right sign. So rev-vdW-DF2 missed our pass mark (0.2 eV and 25%, with differences under 50% off and 85% right in sign). RPBE met it. Trends between faces are barely tested. No measured case had a halogen, a precursor or a large ligand, or was on Mo or a silicide. That check is of clean faces. Among spectators only two values were checked, water's binding among O on Ru and CO's barrier to burning among O on Rh (with 0.44 of a layer, against the measured 0.5), and the mean absolute error was 0.18 eV (20% of the mean size) in rev-vdW-DF2, 0.33 (37%) in r²SCAN+rVV10, 0.18 (21%) in optB88-vdW and 0.27 (30%) in RPBE. These are too few for a pass."], "members": [{"member": "none", "rev-vdW-DF2": 1.96, "r²SCAN+rVV10": 2.08, "optB88-vdW": 1.95, "RPBE": 2.24}, {"member": "I*, 3 in the cell, or 3.3 a nm²", "rev-vdW-DF2": 2.34, "r²SCAN+rVV10": 2.49, "optB88-vdW": 2.35, "RPBE": 2.63}, {"member": "N*, 4 in the cell, or 4.4 a nm²", "note": "Its own record lists doubts.", "rev-vdW-DF2": 2.16, "r²SCAN+rVV10": 2.5, "optB88-vdW": 1.98, "RPBE": 2.06}], "agreement": {"margin": 0.05, "all methods but RPBE": {"on_each_member's_sign": {"agree": 3, "disagree": 0}, "on_each_pair's_order": {"agree": 1, "disagree": 0, "too_close_to_tell": 2}}, "all methods": {"on_each_member's_sign": {"agree": 3, "disagree": 0}, "on_each_pair's_order": {"agree": 1, "disagree": 1, "too_close_to_tell": 1}}, "r²SCAN+rVV10 against rev-vdW-DF2": {"on_each_member's_sign": {"agree": 3, "disagree": 0}, "on_each_pair's_order": {"agree": 2, "disagree": 0, "too_close_to_tell": 1}, "mean_difference": 0.203, "mean_absolute_difference_as_percent_of_the_mean_size": 9.4, "mean_absolute_difference_in_changes_between_members_as_percent_of_their_mean_size": 57.9}, "optB88-vdW against rev-vdW-DF2": {"on_each_member's_sign": {"agree": 3, "disagree": 0}, "on_each_pair's_order": {"agree": 2, "disagree": 0, "too_close_to_tell": 1}, "mean_difference": -0.06, "mean_absolute_difference_as_percent_of_the_mean_size": 3.1, "mean_absolute_difference_in_changes_between_members_as_percent_of_their_mean_size": 50.0}, "RPBE against rev-vdW-DF2": {"on_each_member's_sign": {"agree": 3, "disagree": 0}, "on_each_pair's_order": {"agree": 2, "disagree": 1}, "mean_difference": 0.157, "mean_absolute_difference_as_percent_of_the_mean_size": 10.4, "mean_absolute_difference_in_changes_between_members_as_percent_of_their_mean_size": 102.6}}}]}